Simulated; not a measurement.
{"material": "amorphous Si₇₆B₂₄ oxynitride with 40% N", "nominal_atomic_percent": {"B": 9.35, "N": 24.42, "O": 36.62, "Si": 29.61}, "how_its_cells_were_made": "The learned potential PET-MAD-S 1.6 cooled 6 melts of about 100 atoms (starting temperature 4000 to 4500 K) at 110 to 120 K/ps, with its pressure corrected to DFT's, to 45% of their starting temperature, and then to 300 K in a few ps. VASP, in r²SCAN+rVV10 without spin, then relaxed each glass's atoms and volume at 0 K. Springs kept the hot anions from pairing. So fast a quench leaves more disorder than a real glass has, and the composition may really crystallise or unmix.", "caution": "Some of these results are doubtful; see the notes after them.", "cell": "Number 1 of 6. One cell's values scatter about the glass's.", "atoms_in_the_cell": {"B": 9, "N": 23, "O": 35, "Si": 28}, "structure": {"method": "A learned potential's quench, last relaxed in r²SCAN+rVV10 by our DFT code.", "cubic_cell_side_angstrom": 10.653, "positions_angstrom": {"B": [[8.36, 9.8, 0.21], [10.64, 8.42, 0.07], [1.05, 9.08, 6.07], [2.33, 7.75, 9.86], [6.1, 6.82, 4.86], [10.47, 10.48, 4.29], [5.61, 8.53, 6.21], [2.57, 3.55, 4.72], [5.01, 7.06, 2.57]], "N": [[9.55, 4.82, 1.26], [7.66, 10.26, 9.66], [5.13, 3.12, 2.01], [5.84, 4.13, 10.09], [10.32, 10.39, 8.11], [5.6, 1.62, 6.2], [10.42, 1.04, 5.29], [1.21, 3.5, 5.04], [5.03, 7.26, 4.04], [6.36, 7.41, 6.2], [4.8, 8.36, 1.99], [0.93, 2.13, 7.62], [8.39, 0.9, 7.26], [9.81, 3.5, 6.34], [6.33, 1.98, 8.87], [5.18, 5.66, 2.16], [3.2, 3.9, 3.44], [3.39, 2.62, 9.15], [8.5, 3.95, 9.01], [1.12, 8.56, 9.87], [1.77, 8.91, 7.16], [4.89, 9.52, 5.73], [8.33, 5.9, 7.52]], "O": [[7.8, 9.91, 1.43], [1.43, 4.91, 7.48], [6.44, 9.57, 3.69], [10.54, 7.37, 0.93], [5.03, 4.01, 7.47], [8.51, 7.15, 2.5], [2.44, 2.44, 1.08], [2.82, 10.09, 1.38], [5.09, 10.44, 0.06], [2.33, 6.47, 9.39], [3.49, 4.64, 0.34], [5.54, 4.08, 4.74], [2.09, 0.22, 9.13], [3.3, 9.49, 3.86], [8.23, 6.57, 10.43], [9.85, 2.78, 3.27], [7.06, 6.01, 4.38], [9.6, 9.32, 10.59], [3.25, 1.23, 3.21], [3.38, 3.26, 5.79], [7.3, 3.35, 6.62], [7.49, 2.33, 0.62], [10.38, 6.05, 9.13], [7.54, 3.79, 2.78], [0.27, 9.27, 5.07], [1.21, 4.1, 9.95], [3.55, 8.27, 10.22], [8.27, 8.65, 7.6], [3.25, 0.85, 6.96], [9.45, 5.19, 3.97], [9.12, 10.22, 3.72], [5.42, 10.35, 8.09], [7.07, 1.21, 2.97], [8.91, 7.45, 5.29], [0.86, 10.65, 3.24]], "Si": [[1.17, 5.42, 9.0], [8.66, 10.11, 8.23], [6.08, 0.19, 9.49], [6.85, 2.52, 2.12], [5.01, 4.59, 0.84], [2.56, 3.42, 10.45], [7.71, 10.33, 3.0], [1.15, 9.64, 8.55], [4.97, 3.24, 6.02], [4.84, 4.4, 3.33], [8.81, 5.68, 9.2], [9.18, 4.16, 2.7], [8.56, 6.52, 4.0], [8.53, 4.19, 7.23], [8.06, 7.35, 6.67], [2.42, 10.47, 2.92], [4.7, 0.24, 6.69], [0.84, 3.61, 6.73], [9.23, 6.43, 1.17], [2.4, 1.48, 8.2], [4.87, 8.98, 3.76], [4.96, 3.24, 8.87], [7.02, 1.83, 7.13], [10.39, 2.66, 4.78], [7.29, 3.16, 9.9], [4.08, 9.27, 0.74], [10.21, 1.09, 7.01], [3.39, 2.57, 2.38]]}}, "density": {"method": "The volume that VASP's r²SCAN+rVV10 gave after the learned potential's quench.", "known_error": "It was 4% from the measured density (root mean square) in 45 oxide glasses and dense films.", "g_per_cm3": 2.43}, "thermal_conductivity": {"method": "Calculated by the harmonic theory of Allen and Feldman, in r²SCAN+rVV10 without spin, by our plane-wave PAW DFT code. That relaxed the cell's atoms again at its volume, to 0.003 eV/Å, and found its force constants by perturbation theory, at 500 eV and Γ. They were interpolated to 4×4×4 wavevectors, with the long-ranged forces of the Born charges. A mode's diffusivity sums its couplings to the others by the heat flux, and we gave that sum's delta function a Gaussian's standard deviation of 1.9 meV, which is four spacings of the lower half of the modes. The modes have Bose–Einstein statistics, and the structure is frozen at every temperature. Anharmonicity, the long free paths of sound waves, any electrons' heat and a film's interfaces are left out.", "known_error": "It usually reads low, and it failed its check on films. For about 55 bulk oxide glasses at room temperature, it gave a median 0.8 of the measured value, and 0.65 to 1.1 for eight in ten. About a quarter of those were measured as diffusivities, which we multiplied by our own heat capacities. For 19 oxide and nitride films the median was 0.8 too, but that range was 0.5 to 1.6, and it predicted the changes between one laboratory's films no better than assuming none. In–Zn and In–Ga–Zn oxides read 0.45 to 0.75, and no oxide of Hf or Zr could be checked. Other temperatures are nearly unchecked, and the cold values can be much lower still, as Si₃N₄'s was at 100 K.", "at_300_k_w_per_m_k": 0.913, "along_x_y_and_z_at_300_k_w_per_m_k": [0.92, 0.833, 0.987], "by_temperature_w_per_m_k": {"100 K": 0.386, "150 K": 0.578, "200 K": 0.721, "250 K": 0.83, "300 K": 0.913, "400 K": 1.03, "500 K": 1.1, "600 K": 1.15}}, "dielectric_response": {"method": "Perturbation theory in r²SCAN+rVV10 by our DFT code, on a shifted 2×2×2 mesh, with the ions' part from the harmonic modes at Γ. One soft mode can dominate that part in a cell.", "known_error": "These weren't themselves checked against measurements. In 356 oxide cells both constants were a median 2% above those of a method in VASP, whose static constant erred by about 25% against measured oxides. That one was 1.6 to 1.8 times too high for five of nine films with much La or Zr, and only 0.4 to 0.6 of the four highest measured constants, those of Nb₂O₅, SrTa₂O₆, LaLuO₃ and a bismuth borate.", "electronic_dielectric_constant": 2.77, "static_dielectric_constant": 5.19, "mean_born_charges_e": {"B": 2.17, "N": -2.06, "O": -1.75, "Si": 3.18}}, "notes_on_the_results": {"caution": ["In this cell, as last relaxed in r²SCAN+rVV10 by our DFT code, boron has only two neighbours within 2 Å at 2 of 9 sites. The learned potential's fast quench often leaves such atoms, which a real glass needn't have. In r²SCAN+rVV10, cells with them typically have a harmonic mode at 1,800 to 2,100 cm⁻¹, which cells without them lack."]}, "run_times": ["r²SCAN+rVV10 relaxation, perturbation theory with a field and Allen–Feldman sums in our DFT code (95 atoms): 346 s on 16 vCPUs (AMD EPYC)."]}